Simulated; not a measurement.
{"formula": "Er2Ni3B6", "space_group": "Cmmm", "property": "orbital make-up of the electronic states", "method": {"name": "r²SCAN, with Löwdin's projections of the states", "program": "our DFT code", "known_error": "In our tests on 61 crystals, our DFT code and VASP agreed within 0.05 eV on a centre and 1 point on a share nine times in ten, but another choice of orbitals often changes a share by 10 to 60% of itself, and typically moves a centre by 0.1 eV, or by 0.3 for an early metal's d and 0.7 for a metal's p."}, "notes": ["Our DFT code projects the states on free atoms' orbitals, made orthogonal by Löwdin's method, and our own script averages over energy, so counts and shares are approximate.", "A shell's centre is the mean energy of the middle 80% of its filled states, over all its element's atoms, and its marks are the means around their 10% and 90% points. Its count includes its share of the bonds, so a formally empty shell has one too.", "Energies are from the Fermi level, and states are counted down to −12 eV, or −17 for Er 5d and B 2p. A shell may have gaps between its marks, so its centre is a mean and needn't be a level. Weight in a distant band can pull a mark far out, and the centre too.", "Densities of states are of both spins, and are converged to about 5%, except beside narrow peaks and in dips. Those at the Fermi level are averaged over about 0.1 eV, so beside a steep edge they take in its tail.", "The rest of the states lies in shells that aren't named, such as most elements' outer s, or in no orbital, as between the atoms. Most metals' empty p shells aren't projected on, so their neighbours' counts and shares take in part of that weight.", "The d shell of Er is wide enough to take in part of the neighbours' states, so its weight in the filled states and at the Fermi level can be too high.", "The remaining notes are on the crystal's structure and ground state.", "Er is calculated as trivalent, with its 4f electrons held in the core, so their moment and levels are left out. Its PAW file is pslibrary's, regenerated with an added f projector that was set by agreement with VASP."], "caution": "The crystal's structure or ground state is in some doubt; see the notes after the results.", "structure": {"cell": {"a": 7.652, "b": 8.588, "c": 3.433}, "sites": [["Er", "4i", 0, 0.2246, 0], ["Ni", "2c", 0.5, 0, 0.5], ["Ni", "4g", 0.2735, 0, 0], ["B", "4h", 0.1128, 0, 0.5], ["B", "8q", 0.2339, 0.3504, 0.5]], "relaxed_in": "r²SCAN", "starting_structure": "a calculated one from the Materials Project"}, "values": {"filled_shells": {"Er 5d": {"electrons_per_atom": 2.1, "centre_eV": -3.89, "lower_mark_eV": -9.4, "upper_mark_eV": -0.8}, "Ni 3d": {"electrons_per_atom": 8.7, "centre_eV": -2.67, "lower_mark_eV": -4.4, "upper_mark_eV": -1.2}, "B 2p": {"electrons_per_atom": 2.6, "centre_eV": -4.34, "lower_mark_eV": -9.0, "upper_mark_eV": -1.2}}, "states_at_the_fermi_level_per_eV_per_atom": 0.33, "mean_states_per_eV_per_atom_in_ranges_from_the_fermi_level": {"−1.5 to 0 eV": 0.43, "−0.3 to 0 eV": 0.29, "0 to 0.3 eV": 0.37, "0 to 1.5 eV": 0.32}, "shares_at_the_fermi_level_percent": {"Ni 3d": 42, "B 2p": 28, "Er 5d": 24, "the rest": 6}, "states_at_the_fermi_level_per_eV_per_atom_of_its_element": {"Er 5d": 0.42, "Ni 3d": 0.51, "B 2p": 0.17}}, "ground_state": {"method": "r²SCAN", "program": "our DFT code", "energy_above_hull_meV_per_atom": 0, "magnetic_order_without_4f_moments": "ferromagnetic"}, "notes_on_the_results": {"notes": ["Within 1.5 eV of the Fermi level the density of states, per eV and atom and averaged over about 0.1 eV, is highest (0.77) at the lower end of that range. Within 1.5 eV of the Fermi level it is lowest (0.23) at the upper end of that range.", "The remaining notes are on the crystal's structure and ground state.", "DFT often gives a metal weak moments, outside its 4f shells, that the real one lacks, so this one's may not be real."]}, "run_times": {"this_property": ["Our DFT code, r²SCAN single point with density of states (11 atoms, 360 k-points, 2,736-point k-mesh for the density of states, spin-polarised): 39 s on 16 vCPUs (AMD EPYC)."]}}